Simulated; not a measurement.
{"formula": "Ba2CrF6", "space_group": "Cmce", "property": "band gap and magnetic moments under pressure", "method": {"name": "r²SCAN+U (U = 1 eV on Cr), from cells of slightly less and more volume with the shape and atoms relaxed, at 0 K", "program": "dft", "known_error": "In our tests of r²SCAN on nine mostly stiff crystals without moments, the gap's dE/d ln V was on average 1.0 eV from the measured one and its dE/dP 7 meV per GPa, though a soft crystal's error per GPa can be many times that, and those tests say nothing of a magnet's slopes."}, "notes": ["The remaining notes are on the crystal's structure and ground state.", "In our tests on five chlorides and bromides, the gap in r²SCAN with a U was up to 1.5 eV too narrow. We have tested no fluoride, whose gap may be several eV too narrow.", "r²SCAN+U can choose the wrong magnetic order, or give one to a crystal that really has none."], "caution": "Some of these results are doubtful; see the notes after them.", "values": {"gap_slope_with_pressure_meV_per_GPa": -71.6, "gap_slope_with_log_volume_eV": 4.31, "least_direct_gap_slope_with_log_volume_eV": 4.19, "log_moment_slope_with_log_volume": 0.03, "hydrostatic_bulk_modulus_GPa": 60.2}, "structure": {"cell": {"a": 15.962, "b": 5.915, "c": 5.991}, "sites": [["Ba", "8d", 0.3468, 0, 0], ["Cr", "4a", 0, 0, 0], ["F", "8d", 0.1224, 0, 0], ["F", "8e", 0.25, 0.2481, 0.25], ["F", "8f", 0, 0.199, 0.6483]], "relaxed_in": "r²SCAN+U (U = 1 eV on Cr)", "starting_structure": "a calculated one from the Alexandria database"}, "ground_state": {"method": "r²SCAN+U", "program": "dft", "energy_above_hull_meV_per_atom": 34, "band_gap_eV": 2.54, "magnetic_order": "ferromagnetic", "kind_of_order_is_decided_in_this_method": false}, "notes_on_the_results": {"notes": ["With 2% less and more volume (steps of 0.02 in ln V), and the shape and atoms relaxed, in the same magnetic order, the pressure changes by +1.27 and −1.14 GPa, which is a bulk modulus of 60.2 GPa. Each 1% of volume changes a by 0.24%, b by 0.30% and c by 0.46%.", "The r²SCAN+U gap changes by −87 meV when squeezed and by +86 meV when stretched, so dE/d ln V is 4.31 eV and dE/dP is −71.6 meV per GPa.", "The least direct gap changes by −84 meV when squeezed and by +84 meV when stretched, so its dE/d ln V is 4.19 eV and its dE/dP is −69.7 meV per GPa.", "The integral of the spin density's size, which is 0.45 μB per atom, changes by −0.06% when squeezed and by +0.06% when stretched, so d ln m/d ln V is 0.03. The net moment doesn't change.", "Its elastic constants didn't settle whether the structure is mechanically stable, and these results are for it with its symmetry kept.", "The remaining notes are on the crystal's structure and ground state.", "The lowest calculated mixture of competing phases rests on the fitted energy of Cr, with which that metal's compounds are usually off by 0.1 eV for each of its atoms, and seldom by over 0.3. Alloys and other metal-rich compounds of Cr are left out in r²SCAN+U, and one of them might lower the mixture.", "The magnetic order is undecided, since the lowest states are too close to rank with confidence."]}, "run_times": {"this_property": ["r²SCAN+U relaxation in a fixed cell, 8 runs (18 atoms, 160 k-points, spin-polarised): from 20 s (2 steps) to 52 s (5 steps) on 16 vCPUs (AMD EPYC), summing to 4.4 min.", "r²SCAN+U single point with band energies, 3 runs (18 atoms, 160 k-points, spin-polarised): from 23 s (bands at 40 k-points) to 28 s (bands at 55 k-points) on 16 vCPUs (AMD EPYC), summing to 77 s.", "Together these used 91 vCPU-minutes."]}}